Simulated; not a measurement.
{"material": "amorphous Be₀.₈Ti₀.₂O₁.₀₃N₀.₁₁ on GaN", "family": "amorphous insulators on GaN and silicon carbide", "design": {"channel": "GaN", "host": "Be", "guest": "Ti", "share": 0.2, "nitrogen": 0.1}, "what": "one periodic stack of amorphous Be₀.₈Ti₀.₂O₁.₀₃N₀.₁₁ and GaN(0001), with two interfaces", "formula": "Be52Ga120Ti13H18N128O75", "method": "Quenched from the melt with the learned potential PET-MAD, and partly relaxed in r²SCAN with the channel's inner planes held. The barriers use this stack's line-up, HSE06 edges for the channel, and dielectric-dependent PBE0 edges for the vibrating glass. The channel is two mirrored halves, whose backs are capped with hydrogen and face each other across a gap.", "check_against_measurements": {"summary": "Barriers for holes were compared with 18 photoemission values from three groups, mostly of simple oxides on GaN. A change of insulator within one group's values was 0.63 eV off, against 1.03 eV for predicting no change, but among the metal oxides alone it was hardly better than predicting no change. Barriers for electrons failed the same check (1.6 eV off, no better than no change), and oxynitrides, the interface's own dipole and the other properties are unchecked.", "properties": {"barrier for holes": {"bar": "missed, with an error in a change of 0.63 eV, where 0.5 was allowed and predicting no change gives 1.03", "least_change_taken_as_resolved": "0.65 eV"}}, "failed": {"barrier for electrons": "an error in a change of 1.63 eV, against a bar of 0.50 and 1.60 for predicting no change"}}, "known_limit": "Against 12 measured cases on GaN and SiC, ten of this method's conduction edges were within about 0.8 eV, as often high as low. MgO's was about 3 eV too low, and that of an oxide of Al and Ti 1.5 eV too high. So a change in the barrier for electrons between insulators was no better than predicting none.", "caveats": ["By our own rule, a cell is partly crystallised if its cations' strongest Bragg peak is over half a perfect crystal's. Glassy ones have 0.15 to 0.4 of it, and some lie between.", "The hybrid's gaps of these glasses can miss those of real films by about 2 eV either way. Silica's is 9.9 eV against a measured 8.9 (Afanas'ev and Stesmans, 2000), and MgO's barriers on GaN are 2.3 eV for holes and 0.1 for electrons, against a measured 1.2 and 2.8 (Supardan and colleagues, 2019)."], "quench_ps": 14.7, "partly_crystallised": false, "strongest_bragg_peak_of_the_cations": 0.144, "barriers_ev": {"electrons": 1.172, "holes": 1.27}, "r2scan_gap_at_one_k_point_ev": 2.309, "largest_force_left_ev_angstrom": 0.082, "structure_from_learned_potential": {"lattice_angstrom": [[9.567, 5.524, 0.0], [-9.567, 5.524, 0.0], [0.0, 0.0, 44.081]], "sites_fractional": [["Ga", 0.0034, 0.5022, 0.6336], ["Ga", 0.1666, 0.8306, 0.6348], ["Ga", 0.0021, 0.9916, 0.6381], ["Ga", 0.1536, 0.3248, 0.6371], ["Ga", 0.3324, 0.6657, 0.6347], ["Ga", 0.3348, 0.1607, 0.6354], ["Ga", 0.4795, 0.4825, 0.6424], ["Ga", 0.6684, 0.8312, 0.6368], ["Ga", 0.4957, 0.9954, 0.636], ["Ga", 0.6667, 0.333, 0.6355], ["Ga", 0.8341, 0.6623, 0.6394], ["Ga", 0.8276, 0.1616, 0.6344], ["N", 0.1692, 0.6675, 0.6198], ["N", 0.3315, 0.9947, 0.6203], ["N", 0.1652, 0.1629, 0.6232], ["N", 0.3243, 0.4935, 0.6228], ["N", 0.5025, 0.8313, 0.6215], ["N", 0.4987, 0.3325, 0.6224], ["N", 0.6589, 0.6555, 0.6264], ["N", 0.8367, 0.995, 0.6222], ["N", 0.6601, 0.1625, 0.6207], ["N", 0.8333, 0.5, 0.6213], ["N", 0.9969, 0.8264, 0.6217], ["N", 0.9939, 0.3302, 0.6207], ["Ga", 0.1674, 0.6673, 0.5765], ["Ga", 0.3335, 0.9994, 0.5769], ["Ga", 0.1662, 0.166, 0.5783], ["Ga", 0.3327, 0.4988, 0.5784], ["Ga", 0.5007, 0.8336, 0.5774], ["Ga", 0.5001, 0.3341, 0.5782], ["Ga", 0.6652, 0.6639, 0.5797], ["Ga", 0.8341, 0.9988, 0.5778], ["Ga", 0.6655, 0.1663, 0.5771], ["Ga", 0.8332, 0.5006, 0.5775], ["Ga", 0.9991, 0.8322, 0.5778], ["Ga", 0.9997, 0.3331, 0.577], ["N", 0.0, 0.5, 0.5631], ["N", 0.1667, 0.8333, 0.5631], ["N", 0.0, 0.0, 0.5631], ["N", 0.1667, 0.3333, 0.5631], ["N", 0.3333, 0.6667, 0.5631], ["N", 0.3333, 0.1667, 0.5631], ["N", 0.5, 0.5, 0.5631], ["N", 0.6667, 0.8333, 0.5631], ["N", 0.5, 0.0, 0.5631], ["N", 0.6667, 0.3333, 0.5631], ["N", 0.8333, 0.6667, 0.5631], ["N", 0.8333, 0.1667, 0.5631], ["Ga", 0.0, 0.5, 0.5187], ["Ga", 0.1667, 0.8333, 0.5187], ["Ga", 0.0, 0.0, 0.5187], ["Ga", 0.1667, 0.3333, 0.5187], ["Ga", 0.3333, 0.6667, 0.5187], ["Ga", 0.3333, 0.1667, 0.5187], ["Ga", 0.5, 0.5, 0.5187], ["Ga", 0.6667, 0.8333, 0.5187], ["Ga", 0.5, 0.0, 0.5187], ["Ga", 0.6667, 0.3333, 0.5187], ["Ga", 0.8333, 0.6667, 0.5187], ["Ga", 0.8333, 0.1667, 0.5187], ["N", 0.1667, 0.6667, 0.5041], ["N", 0.3333, 1.0, 0.5041], ["N", 0.1667, 0.1667, 0.5041], ["N", 0.3333, 0.5, 0.5041], ["N", 0.5, 0.8333, 0.5041], ["N", 0.5, 0.3333, 0.5041], ["N", 0.6667, 0.6667, 0.5041], ["N", 0.8333, 1.0, 0.5041], ["N", 0.6667, 0.1667, 0.5041], ["N", 0.8333, 0.5, 0.5041], ["N", 0.0, 0.8333, 0.5041], ["N", 1.0, 0.3333, 0.5041], ["Ga", 0.1667, 0.6667, 0.4597], ["Ga", 0.3333, 1.0, 0.4597], ["Ga", 0.1667, 0.1667, 0.4597], ["Ga", 0.3333, 0.5, 0.4597], ["Ga", 0.5, 0.8333, 0.4597], ["Ga", 0.5, 0.3333, 0.4597], ["Ga", 0.6667, 0.6667, 0.4597], ["Ga", 0.8333, 1.0, 0.4597], ["Ga", 0.6667, 0.1667, 0.4597], ["Ga", 0.8333, 0.5, 0.4597], ["Ga", 0.0, 0.8333, 0.4597], ["Ga", 1.0, 0.3333, 0.4597], ["N", 0.0, 0.5, 0.4452], ["N", 0.1667, 0.8333, 0.4452], ["N", 0.0, 0.0, 0.4452], ["N", 0.1667, 0.3333, 0.4452], ["N", 0.3333, 0.6667, 0.4452], ["N", 0.3333, 0.1667, 0.4452], ["N", 0.5, 0.5, 0.4452], ["N", 0.6667, 0.8333, 0.4452], ["N", 0.5, 0.0, 0.4452], ["N", 0.6667, 0.3333, 0.4452], ["N", 0.8333, 0.6667, 0.4452], ["N", 0.8333, 0.1667, 0.4452], ["Ga", 0.0, 0.5, 0.4008], ["Ga", 0.1667, 0.8333, 0.4008], ["Ga", 0.0, 0.0, 0.4008], ["Ga", 0.1667, 0.3333, 0.4008], ["Ga", 0.3333, 0.6667, 0.4008], ["Ga", 0.3333, 0.1667, 0.4008], ["Ga", 0.5, 0.5, 0.4008], ["Ga", 0.6667, 0.8333, 0.4008], ["Ga", 0.5, 0.0, 0.4008], ["Ga", 0.6667, 0.3333, 0.4008], ["Ga", 0.8333, 0.6667, 0.4008], ["Ga", 0.8333, 0.1667, 0.4008], ["N", 0.1667, 0.6667, 0.3863], ["N", 0.3333, 1.0, 0.3863], ["N", 0.1667, 0.1667, 0.3863], ["N", 0.3333, 0.5, 0.3863], ["N", 0.5, 0.8333, 0.3863], ["N", 0.5, 0.3333, 0.3863], ["N", 0.6667, 0.6667, 0.3863], ["N", 0.8333, 1.0, 0.3863], ["N", 0.6667, 0.1667, 0.3863], ["N", 0.8333, 0.5, 0.3863], ["N", 0.0, 0.8333, 0.3863], ["N", 1.0, 0.3333, 0.3863], ["H", 0.3333, 1.0, 0.3632], ["H", 0.1667, 0.1667, 0.3632], ["H", 0.3333, 0.5, 0.3632], ["H", 0.5, 0.8333, 0.3632], ["H", 0.6667, 0.6667, 0.3632], ["H", 0.6667, 0.1667, 0.3632], ["H", 0.8333, 0.5, 0.3632], ["H", 0.0, 0.8333, 0.3632], ["H", 1.0, 0.3333, 0.3632], ["Ga", 0.9979, 0.4978, 0.0072], ["Ga", 0.1862, 0.844, 0.9993], ["Ga", 0.0046, 0.0111, 0.9977], ["Ga", 0.1698, 0.3396, 0.9987], ["Ga", 0.3353, 0.6677, 0.0011], ["Ga", 0.3337, 0.1726, 0.0014], ["Ga", 0.4977, 0.5, 0.0021], ["Ga", 0.663, 0.8305, 0.0], ["Ga", 0.4821, 0.9898, 0.0001], ["Ga", 0.6603, 0.3343, 0.9983], ["Ga", 0.8394, 0.6682, 0.9983], ["Ga", 0.82, 0.1549, 0.9967], ["N", 0.1651, 0.6663, 0.0143], ["N", 0.3327, 0.011, 0.0177], ["N", 0.1669, 0.1735, 0.0145], ["N", 0.3306, 0.5011, 0.0163], ["N", 0.4994, 0.834, 0.0157], ["N", 0.4997, 0.335, 0.0159], ["N", 0.6713, 0.6669, 0.0139], ["N", 0.8333, 0.9966, 0.014], ["N", 0.6567, 0.1637, 0.0121], ["N", 0.8316, 0.4986, 0.0147], ["N", 0.0095, 0.8404, 0.0108], ["N", 0.9934, 0.3268, 0.0125], ["Ga", 0.1682, 0.6683, 0.0596], ["Ga", 0.3338, 0.0018, 0.0603], ["Ga", 0.1669, 0.1673, 0.0586], ["Ga", 0.3328, 0.4996, 0.0595], ["Ga", 0.5006, 0.834, 0.0593], ["Ga", 0.4999, 0.3329, 0.0593], ["Ga", 0.6675, 0.667, 0.0585], ["Ga", 0.8337, 0.9994, 0.0581], ["Ga", 0.665, 0.1663, 0.0574], ["Ga", 0.831, 0.4997, 0.0594], ["Ga", 0.002, 0.8354, 0.0572], ["Ga", 0.9991, 0.33, 0.0587], ["N", 0.0, 0.5, 0.0734], ["N", 0.1667, 0.8333, 0.0734], ["N", 0.0, 0.0, 0.0734], ["N", 0.1667, 0.3333, 0.0734], ["N", 0.3333, 0.6667, 0.0734], ["N", 0.3333, 0.1667, 0.0734], ["N", 0.5, 0.5, 0.0734], ["N", 0.6667, 0.8333, 0.0734], ["N", 0.5, 0.0, 0.0734], ["N", 0.6667, 0.3333, 0.0734], ["N", 0.8333, 0.6667, 0.0734], ["N", 0.8333, 0.1667, 0.0734], ["Ga", 0.0, 0.5, 0.1178], ["Ga", 0.1667, 0.8333, 0.1178], ["Ga", 0.0, 0.0, 0.1178], ["Ga", 0.1667, 0.3333, 0.1178], ["Ga", 0.3333, 0.6667, 0.1178], ["Ga", 0.3333, 0.1667, 0.1178], ["Ga", 0.5, 0.5, 0.1178], ["Ga", 0.6667, 0.8333, 0.1178], ["Ga", 0.5, 0.0, 0.1178], ["Ga", 0.6667, 0.3333, 0.1178], ["Ga", 0.8333, 0.6667, 0.1178], ["Ga", 0.8333, 0.1667, 0.1178], ["N", 0.1667, 0.6667, 0.1324], ["N", 0.3333, 1.0, 0.1324], ["N", 0.1667, 0.1667, 0.1324], ["N", 0.3333, 0.5, 0.1324], ["N", 0.5, 0.8333, 0.1324], ["N", 0.5, 0.3333, 0.1324], ["N", 0.6667, 0.6667, 0.1324], ["N", 0.8333, 1.0, 0.1324], ["N", 0.6667, 0.1667, 0.1324], ["N", 0.8333, 0.5, 0.1324], ["N", 0.0, 0.8333, 0.1324], ["N", 1.0, 0.3333, 0.1324], ["Ga", 0.1667, 0.6667, 0.1768], ["Ga", 0.3333, 1.0, 0.1768], ["Ga", 0.1667, 0.1667, 0.1768], ["Ga", 0.3333, 0.5, 0.1768], ["Ga", 0.5, 0.8333, 0.1768], ["Ga", 0.5, 0.3333, 0.1768], ["Ga", 0.6667, 0.6667, 0.1768], ["Ga", 0.8333, 1.0, 0.1768], ["Ga", 0.6667, 0.1667, 0.1768], ["Ga", 0.8333, 0.5, 0.1768], ["Ga", 0.0, 0.8333, 0.1768], ["Ga", 1.0, 0.3333, 0.1768], ["N", 0.0, 0.5, 0.1913], ["N", 0.1667, 0.8333, 0.1913], ["N", 0.0, 0.0, 0.1913], ["N", 0.1667, 0.3333, 0.1913], ["N", 0.3333, 0.6667, 0.1913], ["N", 0.3333, 0.1667, 0.1913], ["N", 0.5, 0.5, 0.1913], ["N", 0.6667, 0.8333, 0.1913], ["N", 0.5, 0.0, 0.1913], ["N", 0.6667, 0.3333, 0.1913], ["N", 0.8333, 0.6667, 0.1913], ["N", 0.8333, 0.1667, 0.1913], ["Ga", 0.0, 0.5, 0.2357], ["Ga", 0.1667, 0.8333, 0.2357], ["Ga", 0.0, 0.0, 0.2357], ["Ga", 0.1667, 0.3333, 0.2357], ["Ga", 0.3333, 0.6667, 0.2357], ["Ga", 0.3333, 0.1667, 0.2357], ["Ga", 0.5, 0.5, 0.2357], ["Ga", 0.6667, 0.8333, 0.2357], ["Ga", 0.5, 0.0, 0.2357], ["Ga", 0.6667, 0.3333, 0.2357], ["Ga", 0.8333, 0.6667, 0.2357], ["Ga", 0.8333, 0.1667, 0.2357], ["N", 0.1667, 0.6667, 0.2502], ["N", 0.3333, 1.0, 0.2502], ["N", 0.1667, 0.1667, 0.2502], ["N", 0.3333, 0.5, 0.2502], ["N", 0.5, 0.8333, 0.2502], ["N", 0.5, 0.3333, 0.2502], ["N", 0.6667, 0.6667, 0.2502], ["N", 0.8333, 1.0, 0.2502], ["N", 0.6667, 0.1667, 0.2502], ["N", 0.8333, 0.5, 0.2502], ["N", 0.0, 0.8333, 0.2502], ["N", 1.0, 0.3333, 0.2502], ["H", 0.3333, 1.0, 0.2733], ["H", 0.1667, 0.1667, 0.2733], ["H", 0.3333, 0.5, 0.2733], ["H", 0.5, 0.8333, 0.2733], ["H", 0.6667, 0.6667, 0.2733], ["H", 0.6667, 0.1667, 0.2733], ["H", 0.8333, 0.5, 0.2733], ["H", 0.0, 0.8333, 0.2733], ["H", 1.0, 0.3333, 0.2733], ["O", 0.1028, 0.3028, 0.6787], ["Be", 0.902, 0.3307, 0.7513], ["Be", 0.0403, 0.4686, 0.7869], ["O", 0.7378, 0.6149, 0.7835], ["Be", 0.0245, 0.8163, 0.6924], ["Ti", 0.3889, 0.9654, 0.796], ["O", 0.1669, 0.2047, 0.9066], ["O", 0.5909, 0.6602, 0.8256], ["Be", 0.3548, 0.4126, 0.7879], ["O", 0.9238, 0.0834, 0.7163], ["O", 0.2358, 0.279, 0.7725], ["O", 0.6568, 0.0905, 0.8722], ["O", 0.8907, 0.4328, 0.778], ["O", 0.4008, 0.2178, 0.8588], ["Be", 0.7194, 0.9677, 0.9428], ["Be", 0.508, 0.2879, 0.8003], ["Ti", 0.3194, 0.1527, 0.9202], ["O", 0.3536, 0.1362, 0.6761], ["Be", 0.6818, 0.6311, 0.8534], ["Be", 0.9602, 0.6342, 0.8516], ["O", 0.239, 0.4568, 0.7264], ["O", 0.6612, 0.3505, 0.8062], ["Be", 0.6451, 0.0922, 0.751], ["O", 0.4357, 0.818, 0.9191], ["O", 0.7313, 0.7798, 0.8677], ["O", 0.1905, 0.6823, 0.7244], ["Ti", 0.8107, 0.9816, 0.7563], ["Ti", 0.5026, 0.8349, 0.6973], ["Be", 0.7942, 0.7053, 0.9332], ["O", 0.1677, 0.1594, 0.828], ["Be", 0.1376, 0.7101, 0.8028], ["O", 0.8328, 0.229, 0.8167], ["O", 0.3327, 0.1623, 0.9593], ["Ti", 0.8065, 0.1149, 0.85], ["N", 0.1565, 0.5774, 0.809], ["Ti", 0.1432, 0.486, 0.848], ["Be", 0.018, 0.9634, 0.9306], ["Be", 0.7059, 0.7425, 0.7986], ["Be", 0.0179, 0.8918, 0.7494], ["Be", 0.8064, 0.4115, 0.8837], ["O", 0.864, 0.8486, 0.7433], ["O", 0.8021, 0.1653, 0.7616], ["Be", 0.3272, 0.6142, 0.8055], ["O", 0.797, 0.5997, 0.8387], ["Be", 0.3128, 0.7859, 0.9425], ["Be", 0.4875, 0.7281, 0.9405], ["O", 0.7813, 0.1073, 0.9579], ["Be", 0.5278, 0.5297, 0.9031], ["O", 0.3045, 0.9906, 0.7283], ["O", 0.9494, 0.0857, 0.7863], ["O", 0.553, 0.0049, 0.7798], ["O", 0.8625, 0.6535, 0.9574], ["O", 0.1607, 0.7342, 0.9283], ["Be", 0.9507, 0.2504, 0.696], ["N", 0.7045, 0.3449, 0.6782], ["Be", 0.563, 0.9029, 0.8965], ["Be", 0.5204, 0.3566, 0.8778], ["O", 0.1258, 0.017, 0.7683], ["N", 0.4846, 0.9905, 0.6802], ["O", 0.3353, 0.8818, 0.9707], ["O", 0.4388, 0.7302, 0.7323], ["O", 0.859, 0.8407, 0.8135], ["O", 0.3151, 0.5018, 0.8353], ["Be", 0.6122, 0.3336, 0.7284], ["Be", 0.2453, 0.3966, 0.6953], ["O", 0.0373, 0.5485, 0.6745], ["Ti", 0.8657, 0.4823, 0.6964], ["Be", 0.7321, 0.5109, 0.8088], ["Be", 0.5523, 0.4281, 0.9428], ["O", 0.4007, 0.1407, 0.7878], ["O", 0.2052, 0.1728, 0.7152], ["O", 0.4354, 0.5928, 0.9148], ["N", 0.8065, 0.1475, 0.6761], ["Be", 0.9154, 0.2058, 0.7875], ["Ti", 0.512, 0.1326, 0.8702], ["O", 0.3398, 0.6431, 0.9598], ["O", 0.0188, 0.9596, 0.6794], ["O", 0.4605, 0.4739, 0.9619], ["O", 0.0348, 0.0672, 0.9564], ["Ti", 0.6567, 0.159, 0.6935], ["O", 0.0439, 0.7975, 0.7292], ["Be", 0.906, 0.7388, 0.819], ["Be", 0.6078, 0.7835, 0.8487], ["Be", 0.0526, 0.0816, 0.7017], ["O", 0.6581, 0.992, 0.7234], ["Be", 0.8289, 0.8989, 0.8419], ["O", 0.4116, 0.9769, 0.8395], ["N", 0.3975, 0.4174, 0.6822], ["Be", 0.1185, 0.2157, 0.9404], ["O", 0.8759, 0.8503, 0.9198], ["Be", 0.431, 0.8453, 0.8426], ["O", 0.88, 0.6682, 0.6813], ["Be", 0.5116, 0.6811, 0.7567], ["O", 0.0347, 0.7274, 0.8218], ["O", 0.3321, 0.6948, 0.6766], ["O", 0.665, 0.8523, 0.6795], ["O", 0.6552, 0.3834, 0.9588], ["N", 0.6538, 0.8228, 0.7735], ["Be", 0.2813, 0.6151, 0.7287], ["O", 0.6695, 0.5678, 0.9214], ["O", 0.4271, 0.0746, 0.9052], ["Ti", 0.7538, 0.6487, 0.7428], ["O", 0.4582, 0.3454, 0.9121], ["O", 0.0447, 0.3469, 0.7701], ["Be", 0.7855, 0.3263, 0.8007], ["Ti", 0.0908, 0.1715, 0.8663], ["Be", 0.3405, 0.4988, 0.9474], ["O", 0.6946, 0.9389, 0.8301], ["O", 0.912, 0.3535, 0.7164], ["O", 0.2294, 0.8272, 0.778], ["Be", 0.3291, 0.9916, 0.6907], ["O", 0.1498, 0.9706, 0.9162], ["Be", 0.3768, 0.677, 0.8944], ["O", 0.0309, 0.7263, 0.8821], ["O", 0.6148, 0.198, 0.7334], ["O", 0.4354, 0.3733, 0.8122], ["Be", 0.1209, 0.8271, 0.9078], ["O", 0.1855, 0.3584, 0.9562], ["O", 0.5773, 0.5975, 0.7329], ["Be", 0.4631, 0.5119, 0.8361], ["O", 0.4255, 0.7883, 0.8107], ["O", 0.9429, 0.485, 0.862], ["Be", 0.1896, 0.8104, 0.7398], ["N", 0.9149, 0.029, 0.8659], ["O", 0.5403, 0.5025, 0.8672], ["Be", 0.1764, 0.361, 0.7543], ["Be", 0.1107, 0.1293, 0.7908], ["O", 0.8678, 0.4661, 0.9163], ["O", 0.4624, 0.3174, 0.7286], ["O", 0.3894, 0.5613, 0.7786], ["Be", 0.8023, 0.8908, 0.8946], ["O", 0.4893, 0.7921, 0.8679], ["O", 0.18, 0.8349, 0.6777], ["Be", 0.1797, 0.6858, 0.6886], ["Be", 0.5829, 0.8864, 0.7966], ["Be", 0.7774, 0.0111, 0.6966], ["O", 0.0258, 0.29, 0.8583], ["Ti", 0.0556, 0.588, 0.9012], ["Be", 0.7799, 0.5021, 0.9399], ["N", 0.2096, 0.5881, 0.8829], ["O", 0.6483, 0.3246, 0.8759], ["Ti", 0.2892, 0.1303, 0.747], ["O", 0.7508, 0.4875, 0.7304], ["Be", 0.3534, 0.2543, 0.6948], ["Be", 0.4775, 0.4609, 0.7148], ["O", 0.6315, 0.8181, 0.9588], ["O", 0.7052, 0.9402, 0.9083], ["Be", 0.3263, 0.2365, 0.8316]]}, "structure_after_r2scan": {"lattice_angstrom": [[9.567, 5.524, 0.0], [-9.567, 5.524, 0.0], [0.0, 0.0, 44.081]], "sites_fractional": [["Ga", 0.0059, 0.5054, 0.6334], ["Ga", 0.1695, 0.8332, 0.6345], ["Ga", 0.0049, 0.994, 0.6375], ["Ga", 0.1575, 0.3298, 0.6364], ["Ga", 0.3351, 0.6682, 0.6348], ["Ga", 0.3365, 0.1629, 0.6353], ["Ga", 0.4817, 0.4841, 0.6423], ["Ga", 0.6698, 0.8325, 0.6366], ["Ga", 0.4978, 0.9975, 0.6358], ["Ga", 0.6692, 0.3354, 0.636], ["Ga", 0.8372, 0.6658, 0.6386], ["Ga", 0.8309, 0.1625, 0.6355], ["N", 0.172, 0.6699, 0.6197], ["N", 0.3338, 0.9974, 0.6201], ["N", 0.1674, 0.1663, 0.6231], ["N", 0.3278, 0.4969, 0.6226], ["N", 0.5046, 0.8335, 0.6214], ["N", 0.5011, 0.334, 0.6225], ["N", 0.6614, 0.6577, 0.6263], ["N", 0.8383, 0.9965, 0.6223], ["N", 0.6643, 0.165, 0.6213], ["N", 0.8354, 0.5021, 0.6213], ["N", 0.0001, 0.8289, 0.6213], ["N", 0.9952, 0.3323, 0.6208], ["Ga", 0.1678, 0.6675, 0.5764], ["Ga", 0.3337, 0.9998, 0.5768], ["Ga", 0.1665, 0.1665, 0.5782], ["Ga", 0.3332, 0.4995, 0.5782], ["Ga", 0.5008, 0.8338, 0.5774], ["Ga", 0.5005, 0.3344, 0.5782], ["Ga", 0.6653, 0.6641, 0.5796], ["Ga", 0.8343, 0.9993, 0.5779], ["Ga", 0.6662, 0.1667, 0.5775], ["Ga", 0.8333, 0.5007, 0.5775], ["Ga", 0.9995, 0.8325, 0.5775], ["Ga", 0.9995, 0.3331, 0.5771], ["N", 0.0, 0.5, 0.5631], ["N", 0.1667, 0.8333, 0.5631], ["N", 0.0, 0.0, 0.5631], ["N", 0.1667, 0.3333, 0.5631], ["N", 0.3333, 0.6667, 0.5631], ["N", 0.3333, 0.1667, 0.5631], ["N", 0.5, 0.5, 0.5631], ["N", 0.6667, 0.8333, 0.5631], ["N", 0.5, 0.0, 0.5631], ["N", 0.6667, 0.3333, 0.5631], ["N", 0.8333, 0.6667, 0.5631], ["N", 0.8333, 0.1667, 0.5631], ["Ga", 0.0, 0.5, 0.5187], ["Ga", 0.1667, 0.8333, 0.5187], ["Ga", 0.0, 0.0, 0.5187], ["Ga", 0.1667, 0.3333, 0.5187], ["Ga", 0.3333, 0.6667, 0.5187], ["Ga", 0.3333, 0.1667, 0.5187], ["Ga", 0.5, 0.5, 0.5187], ["Ga", 0.6667, 0.8333, 0.5187], ["Ga", 0.5, 0.0, 0.5187], ["Ga", 0.6667, 0.3333, 0.5187], ["Ga", 0.8333, 0.6667, 0.5187], ["Ga", 0.8333, 0.1667, 0.5187], ["N", 0.1667, 0.6667, 0.5041], ["N", 0.3333, 1.0, 0.5041], ["N", 0.1667, 0.1667, 0.5041], ["N", 0.3333, 0.5, 0.5041], ["N", 0.5, 0.8333, 0.5041], ["N", 0.5, 0.3333, 0.5041], ["N", 0.6667, 0.6667, 0.5041], ["N", 0.8333, 1.0, 0.5041], ["N", 0.6667, 0.1667, 0.5041], ["N", 0.8333, 0.5, 0.5041], ["N", 0.0, 0.8333, 0.5041], ["N", 1.0, 0.3333, 0.5041], ["Ga", 0.1667, 0.6667, 0.4597], ["Ga", 0.3333, 1.0, 0.4597], ["Ga", 0.1667, 0.1667, 0.4597], ["Ga", 0.3333, 0.5, 0.4597], ["Ga", 0.5, 0.8333, 0.4597], ["Ga", 0.5, 0.3333, 0.4597], ["Ga", 0.6667, 0.6667, 0.4597], ["Ga", 0.8333, 1.0, 0.4597], ["Ga", 0.6667, 0.1667, 0.4597], ["Ga", 0.8333, 0.5, 0.4597], ["Ga", 0.0, 0.8333, 0.4597], ["Ga", 1.0, 0.3333, 0.4597], ["N", 0.0, 0.5, 0.4452], ["N", 0.1667, 0.8333, 0.4452], ["N", 0.0, 0.0, 0.4452], ["N", 0.1667, 0.3333, 0.4452], ["N", 0.3333, 0.6667, 0.4452], ["N", 0.3333, 0.1667, 0.4452], ["N", 0.5, 0.5, 0.4452], ["N", 0.6667, 0.8333, 0.4452], ["N", 0.5, 0.0, 0.4452], ["N", 0.6667, 0.3333, 0.4452], ["N", 0.8333, 0.6667, 0.4452], ["N", 0.8333, 0.1667, 0.4452], ["Ga", 0.0, 0.5, 0.4008], ["Ga", 0.1667, 0.8333, 0.4008], ["Ga", 0.0, 0.0, 0.4008], ["Ga", 0.1667, 0.3333, 0.4008], ["Ga", 0.3333, 0.6667, 0.4008], ["Ga", 0.3333, 0.1667, 0.4008], ["Ga", 0.5, 0.5, 0.4008], ["Ga", 0.6667, 0.8333, 0.4008], ["Ga", 0.5, 0.0, 0.4008], ["Ga", 0.6667, 0.3333, 0.4008], ["Ga", 0.8333, 0.6667, 0.4008], ["Ga", 0.8333, 0.1667, 0.4008], ["N", 0.1667, 0.6667, 0.3863], ["N", 0.3333, 1.0, 0.3863], ["N", 0.1667, 0.1667, 0.3863], ["N", 0.3333, 0.5, 0.3863], ["N", 0.5, 0.8333, 0.3863], ["N", 0.5, 0.3333, 0.3863], ["N", 0.6667, 0.6667, 0.3863], ["N", 0.8333, 1.0, 0.3863], ["N", 0.6667, 0.1667, 0.3863], ["N", 0.8333, 0.5, 0.3863], ["N", 0.0, 0.8333, 0.3863], ["N", 1.0, 0.3333, 0.3863], ["H", 0.3333, 1.0, 0.3632], ["H", 0.1667, 0.1667, 0.3632], ["H", 0.3333, 0.5, 0.3632], ["H", 0.5, 0.8333, 0.3632], ["H", 0.6667, 0.6667, 0.3632], ["H", 0.6667, 0.1667, 0.3632], ["H", 0.8333, 0.5, 0.3632], ["H", 0.0, 0.8333, 0.3632], ["H", 1.0, 0.3333, 0.3632], ["Ga", 0.9985, 0.4985, 0.0072], ["Ga", 0.1862, 0.844, 0.9995], ["Ga", 0.0058, 0.0118, 0.998], ["Ga", 0.1706, 0.3396, 0.999], ["Ga", 0.3357, 0.6676, 0.002], ["Ga", 0.3346, 0.1725, 0.0015], ["Ga", 0.4986, 0.5005, 0.0025], ["Ga", 0.6636, 0.832, 0.0], ["Ga", 0.4818, 0.9898, 0.0002], ["Ga", 0.6608, 0.3352, 0.9983], ["Ga", 0.8404, 0.6694, 0.9983], ["Ga", 0.8216, 0.1562, 0.9968], ["N", 0.1656, 0.6667, 0.0147], ["N", 0.3331, 0.011, 0.0179], ["N", 0.1684, 0.1741, 0.0147], ["N", 0.3314, 0.5009, 0.0166], ["N", 0.5001, 0.8347, 0.0159], ["N", 0.5003, 0.3354, 0.016], ["N", 0.6722, 0.6683, 0.0138], ["N", 0.8342, 0.9972, 0.0141], ["N", 0.6572, 0.1641, 0.012], ["N", 0.8323, 0.4997, 0.0147], ["N", 0.0103, 0.8411, 0.011], ["N", 0.9947, 0.3278, 0.0126], ["Ga", 0.168, 0.6684, 0.0597], ["Ga", 0.3339, 0.0019, 0.0604], ["Ga", 0.1671, 0.1674, 0.0586], ["Ga", 0.3328, 0.4994, 0.0597], ["Ga", 0.5009, 0.8342, 0.0594], ["Ga", 0.4998, 0.3328, 0.0593], ["Ga", 0.6677, 0.6674, 0.0584], ["Ga", 0.8336, 0.9993, 0.0581], ["Ga", 0.6647, 0.1661, 0.0573], ["Ga", 0.831, 0.4998, 0.0593], ["Ga", 0.0021, 0.8355, 0.0572], ["Ga", 0.9993, 0.33, 0.0586], ["N", 0.0, 0.5, 0.0734], ["N", 0.1667, 0.8333, 0.0734], ["N", 0.0, 0.0, 0.0734], ["N", 0.1667, 0.3333, 0.0734], ["N", 0.3333, 0.6667, 0.0734], ["N", 0.3333, 0.1667, 0.0734], ["N", 0.5, 0.5, 0.0734], ["N", 0.6667, 0.8333, 0.0734], ["N", 0.5, 0.0, 0.0734], ["N", 0.6667, 0.3333, 0.0734], ["N", 0.8333, 0.6667, 0.0734], ["N", 0.8333, 0.1667, 0.0734], ["Ga", 0.0, 0.5, 0.1178], ["Ga", 0.1667, 0.8333, 0.1178], ["Ga", 0.0, 0.0, 0.1178], ["Ga", 0.1667, 0.3333, 0.1178], ["Ga", 0.3333, 0.6667, 0.1178], ["Ga", 0.3333, 0.1667, 0.1178], ["Ga", 0.5, 0.5, 0.1178], ["Ga", 0.6667, 0.8333, 0.1178], ["Ga", 0.5, 0.0, 0.1178], ["Ga", 0.6667, 0.3333, 0.1178], ["Ga", 0.8333, 0.6667, 0.1178], ["Ga", 0.8333, 0.1667, 0.1178], ["N", 0.1667, 0.6667, 0.1324], ["N", 0.3333, 1.0, 0.1324], ["N", 0.1667, 0.1667, 0.1324], ["N", 0.3333, 0.5, 0.1324], ["N", 0.5, 0.8333, 0.1324], ["N", 0.5, 0.3333, 0.1324], ["N", 0.6667, 0.6667, 0.1324], ["N", 0.8333, 1.0, 0.1324], ["N", 0.6667, 0.1667, 0.1324], ["N", 0.8333, 0.5, 0.1324], ["N", 0.0, 0.8333, 0.1324], ["N", 1.0, 0.3333, 0.1324], ["Ga", 0.1667, 0.6667, 0.1768], ["Ga", 0.3333, 1.0, 0.1768], ["Ga", 0.1667, 0.1667, 0.1768], ["Ga", 0.3333, 0.5, 0.1768], ["Ga", 0.5, 0.8333, 0.1768], ["Ga", 0.5, 0.3333, 0.1768], ["Ga", 0.6667, 0.6667, 0.1768], ["Ga", 0.8333, 1.0, 0.1768], ["Ga", 0.6667, 0.1667, 0.1768], ["Ga", 0.8333, 0.5, 0.1768], ["Ga", 0.0, 0.8333, 0.1768], ["Ga", 1.0, 0.3333, 0.1768], ["N", 0.0, 0.5, 0.1913], ["N", 0.1667, 0.8333, 0.1913], ["N", 0.0, 0.0, 0.1913], ["N", 0.1667, 0.3333, 0.1913], ["N", 0.3333, 0.6667, 0.1913], ["N", 0.3333, 0.1667, 0.1913], ["N", 0.5, 0.5, 0.1913], ["N", 0.6667, 0.8333, 0.1913], ["N", 0.5, 0.0, 0.1913], ["N", 0.6667, 0.3333, 0.1913], ["N", 0.8333, 0.6667, 0.1913], ["N", 0.8333, 0.1667, 0.1913], ["Ga", 0.0, 0.5, 0.2357], ["Ga", 0.1667, 0.8333, 0.2357], ["Ga", 0.0, 0.0, 0.2357], ["Ga", 0.1667, 0.3333, 0.2357], ["Ga", 0.3333, 0.6667, 0.2357], ["Ga", 0.3333, 0.1667, 0.2357], ["Ga", 0.5, 0.5, 0.2357], ["Ga", 0.6667, 0.8333, 0.2357], ["Ga", 0.5, 0.0, 0.2357], ["Ga", 0.6667, 0.3333, 0.2357], ["Ga", 0.8333, 0.6667, 0.2357], ["Ga", 0.8333, 0.1667, 0.2357], ["N", 0.1667, 0.6667, 0.2502], ["N", 0.3333, 1.0, 0.2502], ["N", 0.1667, 0.1667, 0.2502], ["N", 0.3333, 0.5, 0.2502], ["N", 0.5, 0.8333, 0.2502], ["N", 0.5, 0.3333, 0.2502], ["N", 0.6667, 0.6667, 0.2502], ["N", 0.8333, 1.0, 0.2502], ["N", 0.6667, 0.1667, 0.2502], ["N", 0.8333, 0.5, 0.2502], ["N", 0.0, 0.8333, 0.2502], ["N", 1.0, 0.3333, 0.2502], ["H", 0.3333, 1.0, 0.2733], ["H", 0.1667, 0.1667, 0.2733], ["H", 0.3333, 0.5, 0.2733], ["H", 0.5, 0.8333, 0.2733], ["H", 0.6667, 0.6667, 0.2733], ["H", 0.6667, 0.1667, 0.2733], ["H", 0.8333, 0.5, 0.2733], ["H", 0.0, 0.8333, 0.2733], ["H", 1.0, 0.3333, 0.2733], ["O", 0.1122, 0.3271, 0.6779], ["Be", 0.91, 0.337, 0.7506], ["Be", 0.0459, 0.4748, 0.7862], ["O", 0.7204, 0.6022, 0.7868], ["Be", 0.0338, 0.8233, 0.6916], ["Ti", 0.3981, 0.9725, 0.7955], ["O", 0.1697, 0.2016, 0.9071], ["O", 0.5901, 0.666, 0.8273], ["Be", 0.3616, 0.4177, 0.7886], ["O", 0.913, 0.041, 0.719], ["O", 0.2446, 0.2853, 0.7726], ["O", 0.6903, 0.1352, 0.8698], ["O", 0.8961, 0.4377, 0.7768], ["O", 0.4021, 0.2213, 0.8603], ["Be", 0.7192, 0.9725, 0.9426], ["Be", 0.5162, 0.2936, 0.8006], ["Ti", 0.3268, 0.1506, 0.9203], ["O", 0.3549, 0.1399, 0.6759], ["Be", 0.6823, 0.6381, 0.8554], ["Be", 0.9617, 0.6356, 0.8529], ["O", 0.2502, 0.4663, 0.7264], ["O", 0.6681, 0.3518, 0.8087], ["Be", 0.656, 0.0975, 0.7508], ["O", 0.4287, 0.8116, 0.9202], ["O", 0.7294, 0.7862, 0.8693], ["O", 0.1959, 0.6889, 0.7242], ["Ti", 0.8229, 0.9801, 0.7584], ["Ti", 0.5084, 0.8415, 0.6977], ["Be", 0.7967, 0.7101, 0.933], ["O", 0.1751, 0.1628, 0.8282], ["Be", 0.1408, 0.7166, 0.8035], ["O", 0.8477, 0.2396, 0.8145], ["O", 0.3397, 0.162, 0.9595], ["Ti", 0.8221, 0.1297, 0.8483], ["N", 0.1594, 0.5825, 0.8093], ["Ti", 0.1459, 0.4877, 0.8477], ["Be", 0.0218, 0.966, 0.9307], ["Be", 0.7037, 0.7419, 0.8004], ["Be", 0.0286, 0.8902, 0.7517], ["Be", 0.8063, 0.4105, 0.8844], ["O", 0.872, 0.8337, 0.7516], ["O", 0.8152, 0.1669, 0.7598], ["Be", 0.3296, 0.6197, 0.8057], ["O", 0.7987, 0.6053, 0.8415], ["Be", 0.308, 0.7773, 0.9441], ["Be", 0.4846, 0.7263, 0.9415], ["O", 0.7885, 0.112, 0.9579], ["Be", 0.5291, 0.5348, 0.904], ["O", 0.3171, 0.9994, 0.7284], ["O", 0.9589, 0.0909, 0.7881], ["O", 0.5631, 0.0116, 0.7795], ["O", 0.8645, 0.6573, 0.9574], ["O", 0.156, 0.7265, 0.9302], ["Be", 0.9661, 0.2938, 0.6918], ["N", 0.7075, 0.3483, 0.6788], ["Be", 0.5535, 0.8899, 0.8986], ["Be", 0.5187, 0.3613, 0.879], ["O", 0.1354, 0.0225, 0.7691], ["N", 0.4914, 0.9984, 0.6797], ["O", 0.3346, 0.88, 0.971], ["O", 0.4434, 0.7389, 0.7328], ["O", 0.8572, 0.8406, 0.8151], ["O", 0.3161, 0.5036, 0.8359], ["Be", 0.6171, 0.338, 0.7277], ["Be", 0.2541, 0.4109, 0.6947], ["O", 0.0392, 0.5524, 0.6744], ["Ti", 0.8675, 0.4949, 0.6962], ["Be", 0.7281, 0.5106, 0.8128], ["Be", 0.5524, 0.4293, 0.9432], ["O", 0.4102, 0.1482, 0.7874], ["O", 0.2044, 0.1736, 0.7152], ["O", 0.4339, 0.5933, 0.9155], ["N", 0.8231, 0.1571, 0.678], ["Be", 0.9276, 0.2127, 0.7862], ["Ti", 0.5256, 0.1461, 0.8697], ["O", 0.3379, 0.6409, 0.9609], ["O", 0.0268, 0.9621, 0.6782], ["O", 0.4628, 0.477, 0.9624], ["O", 0.0405, 0.068, 0.9571], ["Ti", 0.6625, 0.1613, 0.694], ["O", 0.0595, 0.8142, 0.7277], ["Be", 0.9092, 0.7445, 0.8217], ["Be", 0.6087, 0.7911, 0.8497], ["Be", 0.0512, 0.0684, 0.7035], ["O", 0.6584, 0.9983, 0.7222], ["Be", 0.8278, 0.9035, 0.8427], ["O", 0.4278, 0.9911, 0.839], ["N", 0.4014, 0.4214, 0.6822], ["Be", 0.1244, 0.215, 0.9408], ["O", 0.8755, 0.8579, 0.9205], ["Be", 0.4378, 0.8553, 0.8426], ["O", 0.8865, 0.6733, 0.6803], ["Be", 0.5129, 0.6843, 0.757], ["O", 0.0368, 0.7309, 0.8232], ["O", 0.3366, 0.6992, 0.6766], ["O", 0.667, 0.8573, 0.6792], ["O", 0.6562, 0.3865, 0.959], ["N", 0.6566, 0.823, 0.7741], ["Be", 0.2874, 0.6229, 0.7288], ["O", 0.6706, 0.572, 0.9218], ["O", 0.4421, 0.0816, 0.9051], ["Ti", 0.7454, 0.6443, 0.7469], ["O", 0.4577, 0.3467, 0.9132], ["O", 0.0544, 0.3546, 0.7695], ["Be", 0.7947, 0.3349, 0.8003], ["Ti", 0.0963, 0.1717, 0.8667], ["Be", 0.3405, 0.4974, 0.948], ["O", 0.6977, 0.9454, 0.831], ["O", 0.9237, 0.372, 0.7163], ["O", 0.2342, 0.8341, 0.7786], ["Be", 0.3349, 0.998, 0.6905], ["O", 0.1541, 0.9685, 0.9176], ["Be", 0.3713, 0.6736, 0.8952], ["O", 0.0328, 0.7273, 0.8835], ["O", 0.6277, 0.2072, 0.7336], ["O", 0.4426, 0.3783, 0.813], ["Be", 0.1219, 0.8236, 0.9098], ["O", 0.1889, 0.3573, 0.9566], ["O", 0.5735, 0.5987, 0.7336], ["Be", 0.4649, 0.5176, 0.8373], ["O", 0.4294, 0.7946, 0.811], ["O", 0.9431, 0.4857, 0.8626], ["Be", 0.1997, 0.8199, 0.7392], ["N", 0.9195, 0.032, 0.8668], ["O", 0.5389, 0.5073, 0.8685], ["Be", 0.1886, 0.3714, 0.7546], ["Be", 0.12, 0.1338, 0.7917], ["O", 0.8668, 0.4639, 0.9171], ["O", 0.4658, 0.3194, 0.7281], ["O", 0.3911, 0.5648, 0.7793], ["Be", 0.8038, 0.9016, 0.895], ["O", 0.4873, 0.7971, 0.8687], ["O", 0.1871, 0.8392, 0.6771], ["Be", 0.1849, 0.6907, 0.6884], ["Be", 0.5883, 0.8914, 0.7969], ["Be", 0.7838, 0.0133, 0.6981], ["O", 0.0321, 0.2912, 0.8573], ["Ti", 0.0532, 0.5856, 0.9018], ["Be", 0.7805, 0.5046, 0.94], ["N", 0.207, 0.5844, 0.8837], ["O", 0.6493, 0.3387, 0.877], ["Ti", 0.2957, 0.137, 0.747], ["O", 0.7526, 0.494, 0.7308], ["Be", 0.352, 0.2565, 0.6945], ["Be", 0.4797, 0.4635, 0.7149], ["O", 0.6293, 0.8223, 0.9588], ["O", 0.7015, 0.9493, 0.9081], ["Be", 0.3331, 0.2416, 0.8323]]}, "definitions": "The barrier for holes is the channel's valence edge less the insulator's, and that for electrons is the insulator's conduction edge less the channel's. By our own rule, the glass's valence edge passes over one filled level for every 20 anions, which in oxides usually puts it 0.2 to 0.7 eV under the highest, and with nitrogen can put it further. Its conduction edge passes over up to as many empty levels that are spread over fewer than ten atoms.", "run_times": ["r²SCAN and HSE06 on the channel's crystal (4 atoms): 11 s on 16 vCPUs (Intel Xeon).", "melt, quench and vibrations of the glass with PET-MAD, 6 runs (139 atoms): 2,732 to 3,923 s each on 4 vCPUs (AMD EPYC, Intel Xeon).", "r²SCAN relaxation of the glass in the DFT code, 6 runs (139 atoms): 199 to 431 s each on 16 vCPUs (AMD EPYC, Intel Xeon).", "levels of the glass in the DFT code, once with HSE06 and twice with dielectric-dependent PBE0, 6 runs (139 atoms): 222 to 507 s each on 16 vCPUs (AMD EPYC, Intel Xeon).", "melt and quench of the insulator on the channel with PET-MAD, 10 runs (316 atoms): 957 to 1,997 s each on 16 vCPUs (AMD EPYC, Intel Xeon).", "r²SCAN relaxation of the stack in the DFT code, 10 runs (406 atoms): 292 to 930 s each on 16 vCPUs (AMD EPYC, Intel Xeon)."]}